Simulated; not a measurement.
{"formula": "Sr3CaCl4F4", "space_group": "P4mm", "property": "refractive index and optical absorption", "method": {"name": "r²SCAN by independent particles, moved to HSE06's gap, without excitons, local fields, phonons or spin–orbit coupling", "program": "dft", "known_error": "In our tests on 54 crystals with direct gaps over 1.2 eV, it missed the refractive index measured below the gap by 3% on average, while Abbe numbers were about a quarter too high, and absorption near the edge was often only half the measured."}, "notes": ["The onsets rest on HSE06's gap, which is too narrow in such halides, and leave out excitons, which lower a real edge and so take back part of that error. In our tests on five, that gap lay from 1.5 eV under the measured edge of absorption to 0.3 above it.", "The remaining notes are on the crystal's structure and ground state.", "The gap of a halide in r²SCAN is typically 25 to 35% too narrow, by our tests."], "structure": {"cell": {"a": 4.067, "c": 13.874}, "sites": [["Sr", "1a", 0, 0, 0], ["Sr", "1a", 0, 0, 0.4886], ["Sr", "1b", 0.5, 0.5, 0.6936], ["Ca", "1b", 0.5, 0.5, 0.1924], ["Cl", "1a", 0, 0, 0.2687], ["Cl", "1a", 0, 0, 0.7741], ["Cl", "1b", 0.5, 0.5, 0.4097], ["Cl", "1b", 0.5, 0.5, 0.9222], ["F", "2c", 0.5, 0, 0.1024], ["F", "2c", 0.5, 0, 0.592]], "relaxed_in": "r²SCAN", "starting_structure": "a calculated one from the Materials Project"}, "values": {"refractive_index_at_long_wavelengths": 1.68, "electronic_permittivity": 2.81, "refractive_index_at_589_nm": 1.69, "refractive_index_at_589_nm_by_polarisation": {"across c": 1.7, "along c": 1.68}, "birefringence_at_long_wavelengths": 0.017, "birefringence_at_589_nm": 0.018, "abbe_number": 59, "onset_of_direct_absorption_at_1_per_μm_eV": 7.77, "onset_above_band_gap_eV": 0.62, "onset_of_direct_absorption_at_10_per_μm_eV": 8.23, "direct_absorption_at_589_nm_per_μm": 0, "efficiency_of_an_ideal_solar_cell_0.5_μm_thick_by_direct_absorption_percent": 0.0}, "ground_state": {"method": "r²SCAN", "program": "dft", "energy_above_hull_meV_per_atom": 8, "magnetic_order": "none"}, "notes_on_the_results": {"notes": ["Every transition is moved up by 0.85 eV, which makes the least direct gap 7.15 eV, as in HSE06. That is also its band gap.", "The transition across r²SCAN's least direct gap, at Γ, is forbidden or nearly so: its Kane energy 2|p|²/m is under 0.01 eV. The first transition at that point whose mean Kane energy is 1 eV or more lies 0.61 eV higher.", "Direct absorption that is under 1 per μm, but can still matter in a thick piece, begins at the least direct gap of 7.15 eV.", "Some polarisation reaches 1 per μm at 7.75 eV, and at 7.88 eV all of them do, a spread of 0.13 eV. By axis, it is first reached at 7.75 eV across c and 7.88 eV along c.", "Up to 14 eV, the mean ε₂, smoothed by 0.1 eV, has a peak of 5.5 at 9.5 eV."]}, "run_times": {"this_property": ["HSE06 single point with band energies (12 atoms, 36 k-points, bands at 3 k-points): 12 s on 16 vCPUs (Intel Xeon).", "r²SCAN single point with independent-particle optics (12 atoms, 72 k-points, 36-point k-mesh for the optics, 117 bands, k·p interpolation between the k-points): 79 s on 4 vCPUs (Intel Xeon).", "r²SCAN single point with independent-particle optics (12 atoms, 72 k-points, 1 k-point for the optics, 50 empty bands): 29 s on 4 vCPUs (Intel Xeon).", "Together these used 10 vCPU-minutes."]}}